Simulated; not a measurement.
{"formula": "BiCuSF2", "space_group": "Cmcm", "property": "spin–orbit splittings at the band edges", "method": {"name": "r²SCAN with spin–orbit coupling", "program": "dft", "known_error": "In our tests on 11 semiconductors with no atom heavier than tellurium, r²SCAN's split-off energies were typically 5% under the measured ones (in Carrier and Wei, arXiv:cond-mat/0403409), while its gaps are usually too narrow, and its spin splittings have had only one test against measurement (Sakano et al., arXiv:1205.3005)."}, "notes": ["The bands, and so the gap, were made self-consistent with spin–orbit coupling, with no atom moved.", "The crystal has an inversion, which with time reversal keeps every level twofold, so no band's spins are split.", "Coordinates of k are in the reciprocal axes of the conventional cell.", "The remaining notes are on the crystal's structure and ground state.", "r²SCAN puts Cu's and Ag's filled d levels too high, so such a compound's gap is typically 1 to 2 eV too narrow, and can close.", "With spin–orbit coupling a gap in r²SCAN is usually too narrow, so it needn't be nearer the real one than the gap without."], "values": {"r²SCAN_gap_without_the_coupling_eV": 1.91, "r²SCAN_gap_with_the_coupling_eV": 1.58, "valence_top_at": "Γ", "conduction_bottom_at": "zone-boundary point k = (0, 1, 0)", "valence_spin_splitting_meV": 0, "valence_spin_splitting_coefficient_α_eV_Å": 0, "conduction_spin_splitting_meV": 0, "conduction_spin_splitting_coefficient_α_eV_Å": 0}, "structure": {"cell": {"a": 3.864, "b": 12.629, "c": 7.251}, "sites": [["Bi", "4c", 0, 0.2607, 0.25], ["Cu", "4a", 0, 0, 0], ["S", "4c", 0, 0.913, 0.25], ["F", "8f", 0, 0.3142, 0.5604]], "relaxed_in": "r²SCAN", "starting_structure": "a calculated one from the Open Quantum Materials Database"}, "ground_state": {"method": "r²SCAN", "program": "dft", "energy_above_hull_meV_per_atom": 72, "magnetic_order": "none"}, "notes_on_the_results": {"notes": ["Without the coupling, neither edge is a threefold level that lies clear of the other bands, so no split-off energy is given."]}, "run_times": {"this_property": ["r²SCAN+SOC single point with band energies (10 atoms, 48 k-points, with a search for the band edges over many further k-points): 8 s on 16 vCPUs (AMD EPYC)."]}}